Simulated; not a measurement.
{"material": "amorphous Al₅₄Si₂₈B₁₈ oxide", "family": "silicate glasses and oxynitrides", "design": {"base": "Al", "second": "Si", "second_percent": 28, "third": "B", "third_percent": 18, "fourth": null, "fourth_percent": 0, "nitrogen": 0}, "nominal_atomic_percent": {"Al": 20.45, "B": 6.82, "O": 62.12, "Si": 10.61}, "method": "One cell of this glass, which learned potentials quenched from the melt and DFT then relaxed. One cell's values scatter about the glass's. Springs kept the hot anions from pairing. So fast a quench leaves more disorder than a real glass has, and the composition may really crystallise or unmix. VASP then calculated the cells in r²SCAN+rVV10 at one k-point, without spin. A cell counts as relaxed if no force is over 0.15 eV/Å. A learned potential proposes how the ions follow a strain or a field, and directions in which it slides are pinned. That can leave one cell's modulus a fifth too high. The moduli are Voigt's averages, an upper bound. Neighbours are counted within 1.32 times the cation's usual distance to its three nearest anions, and their means are over the cations. The mean bond length averages each kind of bond's median. The formation energy is from the elements' crystals and molecules, whose runs had their own cutoff and k-meshes, with no correction. The electrons' responses are plain r²SCAN's. The spectrum is of independent electrons on a finer mesh, with the empty bands raised by HSE06's shift. Tauc's line is fitted where α is 30,000 to 200,000 per cm, and no gap is given where it ends well below the cells' lowest transitions. The index is at 633 nm, from ε∞ in a finite field, with that spectrum's dispersion.", "check_against_measurements": {"summary": "Against measurements on dense films and bulk glasses of oxides and oxynitrides, this method's mean error, and its root-mean-square error in a change, were: density 1% low and 5% (45 cases); Young's modulus 18% low and 21% (29 cases); index 1% high and 3% (34 cases); dielectric constant κ 3% low and 37% (76 cases); Tauc gap 13% low and 23% (31 cases, and 1 with no value). Over amorphous materials of all sorts, they were 1% high and 2% for 50 bond lengths, and 1% high and 13% for 53 coordination numbers. No formation energy or thermal conductivity was compared.", "properties": {"density": {"bar": "met", "least_change_taken_as_resolved": "12%"}, "Young's modulus": {"bar": "missed, with an error in a change of 21% (23% among films), against a bar of 11% and 64% for predicting no change", "least_change_taken_as_resolved": "26%"}, "refractive index": {"bar": "missed, with an error in a change of 4.1% among films, against a bar of 3.5% and 19% for predicting no change", "least_change_taken_as_resolved": "7%"}, "dielectric constant κ": {"bar": "missed, with an error in a change of 37% (45% among films), against a bar of 15% and 90% for predicting no change", "least_change_taken_as_resolved": "45%"}, "Tauc gap": {"bar": "missed, with an error in a change of 23%, against a bar of 9% and 39% for predicting no change", "least_change_taken_as_resolved": "26%"}, "mean bond length": {"bar": "missed, with an error in a change of 2.7% among films, against a bar of 2% and 22% for predicting no change", "least_change_taken_as_resolved": "4%"}, "mean coordination number": {"bar": "missed, with an error in a change of 13% (15% among films), against a bar of 10% and 69% for predicting no change", "least_change_taken_as_resolved": "17%"}}}, "atoms_in_the_cell": {"Al": 21, "B": 7, "O": 64, "Si": 11}, "density_g_per_cm3": 2.547, "youngs_modulus_gpa": 90.314, "mean_coordination": 4.0, "mean_bond_length_angstrom": 1.682, "formation_energy_ev_per_atom": -2.974, "static_dielectric_constant": 5.428, "refractive_index": 1.56, "tauc_gap_ev": 6.339, "bulk_modulus_gpa": 70.213, "shear_modulus_gpa": 35.125, "electronic_dielectric_constant": 2.403, "hse06_gap_between_levels_at_gamma_ev": 5.696, "failures": [], "structure_from_the_learned_potential": {"cubic_cell_side_angstrom": 10.891, "positions_angstrom": {"Al": [[7.864, 3.38, 10.019], [10.626, 3.25, 4.461], [3.789, 6.007, 0.428], [8.919, 5.757, 3.287], [4.909, 1.22, 6.212], [6.616, 2.898, 7.718], [0.978, 7.405, 0.529], [9.479, 0.427, 3.467], [9.461, 10.348, 1.08], [2.188, 3.875, 1.725], [3.53, 3.176, 8.405], [0.336, 1.939, 1.55], [7.179, 3.338, 2.265], [3.289, 0.923, 0.918], [1.878, 7.288, 8.81], [10.804, 6.325, 5.513], [7.939, 2.658, 5.434], [5.207, 8.318, 2.25], [7.776, 5.685, 6.282], [7.827, 10.818, 6.364], [6.887, 0.611, 3.25]], "B": [[9.886, 7.108, 7.939], [2.216, 5.265, 6.938], [3.032, 8.473, 4.673], [8.72, 8.064, 10.13], [5.436, 4.907, 9.504], [9.217, 1.517, 8.206], [5.782, 1.992, 0.887]], "O": [[9.201, 9.139, 10.774], [5.914, 1.843, 2.238], [6.342, 7.352, 3.083], [0.318, 7.169, 7.984], [6.593, 4.252, 9.101], [5.429, 0.415, 4.577], [10.4, 2.07, 8.572], [2.402, 6.736, 10.504], [9.388, 6.401, 6.745], [8.28, 0.359, 2.1], [0.345, 3.765, 1.302], [5.431, 6.061, 10.356], [5.269, 8.353, 0.514], [3.436, 0.296, 2.548], [8.033, 2.226, 8.692], [4.233, 4.506, 9.215], [4.013, 9.006, 3.813], [6.83, 1.511, 6.395], [3.705, 2.099, 5.327], [2.16, 2.38, 9.105], [7.62, 2.504, 3.748], [0.964, 8.636, 10.121], [2.726, 10.583, 10.726], [2.777, 3.927, 6.898], [7.07, 9.337, 6.708], [10.451, 1.885, 3.182], [3.895, 6.888, 2.056], [10.635, 6.17, 0.453], [9.314, 4.134, 10.366], [6.045, 8.339, 8.936], [7.523, 5.654, 4.476], [10.539, 0.709, 0.609], [9.045, 0.401, 7.501], [4.643, 5.631, 4.252], [9.026, 7.637, 8.842], [6.629, 6.669, 7.022], [8.829, 4.549, 1.969], [0.961, 7.988, 2.14], [7.697, 7.33, 10.721], [1.038, 10.887, 8.667], [6.242, 4.762, 2.415], [10.196, 9.809, 2.815], [4.947, 2.399, 7.704], [2.719, 6.141, 7.803], [10.137, 5.046, 4.351], [1.198, 5.398, 6.103], [6.947, 2.782, 0.495], [3.505, 4.386, 0.807], [2.631, 7.223, 4.425], [4.653, 8.263, 6.761], [4.761, 1.605, 0.155], [10.841, 7.86, 4.687], [2.085, 2.113, 1.46], [5.832, 10.034, 2.57], [9.609, 2.627, 5.685], [1.433, 1.696, 6.713], [2.717, 8.947, 8.44], [2.206, 5.066, 3.006], [4.174, 10.827, 7.153], [7.348, 3.982, 6.503], [8.222, 0.114, 4.643], [2.566, 9.219, 5.717], [1.439, 3.141, 4.548], [9.316, 7.304, 2.698]], "Si": [[3.539, 9.39, 7.026], [3.299, 6.125, 3.425], [6.174, 8.165, 7.319], [1.846, 9.9, 9.621], [1.035, 1.562, 8.278], [10.589, 8.203, 3.13], [6.1, 5.859, 3.562], [6.163, 7.605, 10.344], [4.535, 10.549, 3.448], [10.014, 4.743, 0.765], [2.316, 2.691, 5.772]]}}, "structure_relaxed_by_dft": {"cubic_cell_side_angstrom": 10.88, "positions_angstrom": {"Al": [[7.854, 3.397, 10.002], [10.618, 3.251, 4.455], [3.787, 6.002, 0.434], [8.914, 5.74, 3.285], [4.916, 1.215, 6.212], [6.61, 2.896, 7.711], [0.979, 7.4, 0.538], [9.477, 0.435, 3.46], [9.451, 10.343, 1.069], [2.187, 3.874, 1.7], [3.527, 3.16, 8.403], [0.334, 1.942, 1.535], [7.18, 3.337, 2.253], [3.282, 0.929, 0.909], [1.875, 7.278, 8.81], [10.795, 6.322, 5.514], [7.933, 2.654, 5.423], [5.188, 8.317, 2.263], [7.765, 5.675, 6.277], [7.83, 10.794, 6.35], [6.886, 0.618, 3.242]], "B": [[9.874, 7.088, 7.94], [2.219, 5.265, 6.936], [3.028, 8.462, 4.668], [8.713, 8.034, 10.137], [5.421, 4.915, 9.483], [9.202, 1.515, 8.206], [5.772, 1.998, 0.876]], "O": [[9.187, 9.119, 10.774], [5.912, 1.846, 2.228], [6.31, 7.36, 3.126], [0.32, 7.159, 7.983], [6.586, 4.265, 9.088], [5.428, 0.422, 4.577], [10.389, 2.078, 8.563], [2.397, 6.719, 10.503], [9.377, 6.385, 6.739], [8.278, 0.371, 2.09], [0.353, 3.764, 1.272], [5.406, 6.073, 10.333], [5.262, 8.355, 0.527], [3.436, 0.301, 2.534], [8.02, 2.234, 8.685], [4.222, 4.498, 9.2], [3.998, 9.007, 3.8], [6.829, 1.507, 6.386], [3.712, 2.097, 5.329], [2.157, 2.37, 9.111], [7.612, 2.51, 3.74], [0.966, 8.625, 10.123], [2.733, 10.574, 10.707], [2.77, 3.914, 6.902], [7.062, 9.317, 6.689], [10.441, 1.898, 3.165], [3.893, 6.88, 2.058], [10.614, 6.183, 0.451], [9.308, 4.15, 10.337], [6.048, 8.342, 8.934], [7.518, 5.64, 4.473], [10.53, 0.713, 0.59], [9.023, 0.395, 7.508], [4.632, 5.581, 4.239], [9.008, 7.596, 8.848], [6.621, 6.653, 7.026], [8.836, 4.535, 1.964], [0.97, 7.978, 2.153], [7.683, 7.301, 10.73], [1.025, 10.869, 8.656], [6.261, 4.778, 2.389], [10.187, 9.803, 2.803], [4.947, 2.387, 7.703], [2.728, 6.148, 7.795], [10.132, 5.039, 4.352], [1.208, 5.402, 6.09], [6.943, 2.79, 0.487], [3.535, 4.375, 0.817], [2.645, 7.203, 4.43], [4.643, 8.245, 6.76], [4.749, 1.611, 0.143], [10.827, 7.86, 4.695], [2.082, 2.115, 1.452], [5.83, 10.031, 2.569], [9.605, 2.607, 5.674], [1.435, 1.684, 6.709], [2.709, 8.938, 8.434], [2.179, 5.066, 2.981], [4.168, 10.814, 7.148], [7.346, 3.974, 6.495], [8.215, 0.117, 4.631], [2.561, 9.21, 5.712], [1.441, 3.139, 4.545], [9.303, 7.294, 2.706]], "Si": [[3.531, 9.376, 7.022], [3.291, 6.102, 3.419], [6.167, 8.152, 7.317], [1.84, 9.889, 9.611], [1.031, 1.56, 8.277], [10.576, 8.2, 3.133], [6.092, 5.848, 3.56], [6.156, 7.605, 10.345], [4.531, 10.55, 3.446], [10.008, 4.746, 0.752], [2.317, 2.686, 5.769]]}}, "run_times": ["melt and quench on the learned potential PET-MAD-S 1.6 (with VASP's single points, to correct its pressure), 5 runs (103 atoms): 3,264 to 7,082 s each on 4 vCPUs (AMD EPYC, Intel Xeon).", "r²SCAN+rVV10 relaxation in VASP, 6 runs (100 to 103 atoms): 248 to 486 s each on 16 vCPUs (AMD EPYC, Intel Xeon).", "r²SCAN response to a field in VASP, 4 runs (103 atoms): 761 to 1,154 s each on 16 vCPUs (AMD EPYC, Intel Xeon).", "r²SCAN+rVV10 force constants in VASP, 4 runs (103 atoms): 400 to 568 s each on 16 vCPUs (AMD EPYC, Intel Xeon).", "r²SCAN+rVV10 elastic constants in VASP, 6 runs (100 to 103 atoms): 514 to 1,048 s each on 16 vCPUs (AMD EPYC, Intel Xeon).", "HSE06 levels in VASP, 4 runs (103 atoms): 121 to 152 s each on 16 vCPUs (AMD EPYC, Intel Xeon).", "r²SCAN optical spectrum in VASP, 4 runs (103 atoms): 344 to 487 s each on 16 vCPUs (AMD EPYC, Intel Xeon).", "r²SCAN response to a field in VASP (again, by damped steps, as the Born charges had missed their sum rule) (103 atoms): 2,002 s on 16 vCPUs (AMD EPYC).", "melt and quench on the learned potential PET-MAD-S 1.6 (100 atoms): 6,845 s on 4 vCPUs (AMD EPYC)."]}